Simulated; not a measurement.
{"formula": "Zn2MnBr6", "space_group": "Ibam", "property": "Bader charges", "method": {"name": "r²SCAN+U+rVV10 (U = 1.7 eV on Mn), with Bader's analysis of the density", "program": "our DFT code", "known_error": "In our tests on over 100 crystals, our DFT code's and VASP's mean charges of an element differed by 0.01 e in the median, and by about 0.3 e at most, in perchlorates, where our DFT code's match a calculation with all the electrons."}, "notes": ["Sites are numbered by element in the order of the structure's list, and are given only where an element's atoms differ by 0.05 e or more.", "A Bader charge is not an oxidation state: in a salt it's usually smaller, and in an alloy it also counts how the atoms share the space.", "Our own script averages the atoms' charges, and gives any maximum of the density on a bond between two like atoms of a non-metal or metalloid to those atoms.", "The remaining notes are on the crystal's structure and ground state.", "In our tests on five chlorides and bromides, the gap in r²SCAN with a U was up to 1.5 eV too narrow.", "r²SCAN+U+rVV10 can choose the wrong magnetic order, or give one to a crystal that really has none."], "caution": "The crystal's structure or ground state is in some doubt; see the notes after the results.", "structure": {"cell": {"a": 6.441, "b": 13.471, "c": 12.701}, "sites": [["Zn", "8j", 0.1168, 0.1787, 0], ["Mn", "4a", 0, 0, 0.25], ["Br", "8j", 0.247, 0.3485, 0], ["Br", "16k", 0.2366, 0.3922, 0.3428]], "relaxed_in": "r²SCAN+U+rVV10 (U = 1.7 eV on Mn)", "starting_structure": "a calculated one from the Alexandria database"}, "values": {"mean_charges_e": {"Zn": 1.03, "Mn": 1.32, "Br": -0.56}, "charges_of_unlike_sites_e": {"Br1": -0.52, "Br2": -0.58}, "mean_basin_volumes_Å3": {"Zn": 13.6, "Mn": 14.7, "Br": 38.5}}, "ground_state": {"method": "r²SCAN+U+rVV10", "program": "our DFT code", "energy_above_hull_meV_per_atom": 50, "magnetic_order": "antiferromagnetic"}, "notes_on_the_results": {"notes": ["The remaining notes are on the crystal's structure and ground state.", "The crystal's relaxation moved far from the starting structure.", "The crystal's relaxation began in space group C2/c with 18 atoms in the primitive cell, and ended within 0.03 Å of the higher symmetry of space group Ibam."]}, "run_times": {"this_property": ["Our DFT code, r²SCAN+U+rVV10 single point with Bader charges (18 atoms, 80 k-points, spin-polarised): 92 s on 16 vCPUs (Intel Xeon)."]}}